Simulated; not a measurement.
{"formula": "LaY2AlO", "space_group": "P4/mmm", "property": "plasma frequency and Fermi velocity", "method": {"name": "r²SCAN", "program": "The DFT code and BoltzTraP2 26.3.1", "known_error": "In our tests on 28 metals, its plasma frequencies missed the measured ones by 13% in the median and were mostly too high, most of all in the magnets Fe and FeSn, at 1.7 and 2.6 times the measured."}, "notes": ["BoltzTraP2 interpolated the bands from 180 irreducible k-points. The sums over the Fermi surface are at 300 K, without spin–orbit coupling. The plasma frequency is Drude's, unscreened. All electrons are taken to have one mean free path λ, which isn't calculated. Correlations that make electrons heavier are left out."], "structure": {"cell": {"a": 4.762, "c": 4.998}, "sites": [["La", "1a", 0, 0, 0], ["Y", "2e", 0, 0.5, 0.5], ["Al", "1c", 0.5, 0.5, 0], ["O", "1b", 0, 0, 0.5]], "relaxed_in": "r²SCAN", "starting_structure": "a calculated one from the Alexandria database"}, "values": {"plasma_frequency_eV": 3.95, "rms_fermi_velocity_1e5_m_per_s": 4.79, "resistivity_times_mean_free_path_1e-16_ohm_m2": 15.2}, "ground_state": {"method": "r²SCAN", "program": "dft", "energy_above_hull_meV_per_atom": 58, "magnetic_order": "none"}, "notes_on_the_results": {"notes": ["On their own k-mesh, these sums have 0.59 states per eV and atom at the Fermi level.", "The resistivity times λ is 15.1 × 10⁻¹⁶ Ω m² in the ab plane and 15.4 along c, with a harmonic mean of 15.2."]}, "run_times": {"this_property": ["r²SCAN single point with band energies, 3 runs (5 atoms, 392 k-points): from 11 s (bands at 75 k-points) to 24 s (bands at 320 k-points) on 4 vCPUs (AMD EPYC), summing to 46 s.", "BoltzTraP2, band interpolation and Boltzmann transport, 2 runs (5 atoms, 4 bands): 3 s (75 irreducible k-points) and 3 s (180 irreducible k-points) on 4 vCPUs (Intel Xeon).", "Together these used 3.5 vCPU-minutes."]}}